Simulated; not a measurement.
{"formula": "La5Pd", "space_group": "Cmmm", "property": "electric field gradients and quadrupole couplings", "method": {"name": "r²SCAN", "program": "our DFT code", "known_error": "In our tests on 74 crystals, 83 quadrupole couplings of various elements lay typically 10% from the measured ones, and within 25% four times in five, though small ones can be far off."}, "notes": ["The gradients are for atoms at rest. Vzz is the tensor's principal value of largest size. A coupling is the size of eQVzz/h, for the isotope's tabulated quadrupole moment Q (Stone, IAEA, INDC(NDS)-0833, 2021). A site's number counts its element's sites in the structure's order.", "The gradient at Pd is what is left of large parts that cancel. In our repeats of gradients over 0.3 × 10²¹ V/m² that passed our other checks, our DFT code's and VASP's sizes differed by over a quarter at 3 of 36 sites of Pd and 12 of 55 of Pt."], "caution": "Some of these results are doubtful; see the notes after them.", "values": {"sites": {"La1": {"Vzz_1e21_V_per_m2": 7.3, "asymmetry": 0.16, "Vzz_axis": "along b", "isotope": "139La", "quadrupole_coupling_size_MHz": 36.4, "highest_NQR_line_MHz": 7.77}, "La2": {"Vzz_1e21_V_per_m2": 10.2, "asymmetry": 0.33, "Vzz_axis": "along a", "isotope": "139La", "quadrupole_coupling_size_MHz": 50.8, "highest_NQR_line_MHz": 10.8}, "La3": {"Vzz_1e21_V_per_m2": 6.86, "asymmetry": 0.7, "Vzz_axis": "along a", "isotope": "139La", "quadrupole_coupling_size_MHz": 34.2, "highest_NQR_line_MHz": 6.94}, "Pd": {"Vzz_1e21_V_per_m2": -14.2, "asymmetry": 0.06, "isotope": "105Pd", "quadrupole_coupling_size_MHz": 227, "highest_NQR_line_MHz": 68.0}}}, "structure": {"cell": {"a": 5.859, "b": 17.683, "c": 3.871}, "sites": [["La", "2a", 0, 0, 0], ["La", "4i", 0, 0.3731, 0], ["La", "4j", 0, 0.1857, 0.5], ["Pd", "2c", 0.5, 0, 0.5]], "relaxed_in": "r²SCAN", "starting_structure": "a calculated one from the Alexandria database"}, "ground_state": {"method": "r²SCAN", "program": "our DFT code", "energy_above_hull_meV_per_atom": 68, "magnetic_order": "none"}, "notes_on_the_results": {"notes": ["At Pd, a coarser mesh of k-points may change the gradient by up to a quarter, or by 0.04 × 10²¹ V/m² where it is small."]}, "run_times": {"this_property": ["Our DFT code, r²SCAN single point with electric field gradients, 2 runs (6 atoms): 9 s (972 k-points) and 17 s (1,950 k-points) on 16 vCPUs."]}}